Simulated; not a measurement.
{"formula": "YNi4Cd", "space_group": "F-43m", "property": "orbital make-up of the electronic states", "method": {"name": "r²SCAN, with Löwdin's projections of the states", "program": "our DFT code", "known_error": "In our tests on 61 crystals, our DFT code and VASP agreed within 0.05 eV on a centre and 1 point on a share nine times in ten, but another choice of orbitals often changes a share by 10 to 60% of itself, and typically moves a centre by 0.1 eV, or by 0.3 for an early metal's d and 0.7 for a metal's p."}, "notes": ["Our DFT code projects the states on free atoms' orbitals, made orthogonal by Löwdin's method, and our own script averages over energy, so counts and shares are approximate.", "A shell's centre is the mean energy of the middle 80% of its filled states, over all its element's atoms, and its marks are the means around their 10% and 90% points. Its count includes its share of the bonds, so a formally empty shell has one too.", "In our tests against measurement (in arXiv:1505.05245 and arXiv:2007.11150), r²SCAN put the d states of Zn and Cd 1.6 to 3.2 eV too high.", "Energies are from the Fermi level, and states are counted down to −12 eV, or −17 for Y 4d and Cd 4d. A shell may have gaps between its marks, so its centre is a mean and needn't be a level. Weight in a distant band can pull a mark far out, and the centre too.", "Densities of states are of both spins, and are converged to about 5%, except beside narrow peaks and in dips. Those at the Fermi level are averaged over about 0.1 eV, so beside a steep edge they take in its tail.", "The rest of the states lies in shells that aren't named, such as most elements' outer s, or in no orbital, as between the atoms. Most metals' empty p shells aren't projected on, so their neighbours' counts and shares take in part of that weight.", "The d shell of Y is wide enough to take in part of the neighbours' states, so its weight in the filled states and at the Fermi level can be too high."], "caution": "The crystal's structure or ground state is in some doubt; see the notes after the results.", "values": {"filled_shells": {"Y 4d": {"electrons_per_atom": 2.7, "centre_eV": -2.6, "lower_mark_eV": -5.3, "upper_mark_eV": -0.7}, "Ni 3d": {"electrons_per_atom": 8.9, "centre_eV": -1.71, "lower_mark_eV": -3.1, "upper_mark_eV": -0.6}, "Cd 4d": {"electrons_per_atom": 9.9, "centre_eV": -9.12, "lower_mark_eV": -9.2, "upper_mark_eV": -9.1}}, "states_at_the_fermi_level_per_eV_per_atom": 0.49, "mean_states_per_eV_per_atom_in_ranges_from_the_fermi_level": {"−1.5 to 0 eV": 1.94, "−0.3 to 0 eV": 0.89, "0 to 0.3 eV": 0.47, "0 to 1.5 eV": 0.52}, "shares_at_the_fermi_level_percent": {"Ni 3d": 80, "Y 4d": 5, "the rest": 14}, "states_at_the_fermi_level_per_eV_per_atom_of_its_element": {"Y 4d": 0.16, "Ni 3d": 0.59, "Cd 4d": 0.004}}, "structure": {"cell": {"a": 6.97}, "sites": [["Y", "4a", 0, 0, 0], ["Ni", "16e", 0.6238, 0.6238, 0.6238], ["Cd", "4c", 0.25, 0.25, 0.25]], "relaxed_in": "r²SCAN", "starting_structure": "a calculated one from the Open Quantum Materials Database"}, "ground_state": {"method": "r²SCAN", "program": "our DFT code", "energy_above_hull_meV_per_atom": 0, "magnetic_order": "ferromagnetic", "kind_of_order_is_decided_in_this_method": false}, "notes_on_the_results": {"notes": ["Within 1.5 eV of the Fermi level the density of states, per eV and atom and averaged over about 0.1 eV, is highest (3.27) at −0.85 eV. It stays above half of that from −2.68 to −0.63 eV, which reaches beyond those 1.5 eV. Within 1.5 eV of the Fermi level it is lowest (0.36) at the upper end of that range.", "The remaining notes are on the crystal's structure and ground state.", "The magnetic order is undecided, since the lowest states are too close to rank with confidence. DFT often gives a metal weak moments that the real one lacks, so this one's may not be real."]}, "run_times": {"this_property": ["Our DFT code, r²SCAN single point with density of states (6 atoms, 9×9×9 k-mesh, 16×16×16 k-mesh for the density of states, spin-polarised): 68 s on 4 vCPUs (AMD EPYC)."]}}